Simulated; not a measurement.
{"formula": "KNiPO4·H2O", "space_group": "Pmn2_1", "property": "refractive index and optical absorption", "method": {"name": "r²SCAN+U by independent particles, moved to HSE06's gap, without excitons, local fields, phonons or spin–orbit coupling", "program": "dft", "known_error": "We have no test on magnets, and in our tests on 54 other crystals with direct gaps over 1.2 eV, it missed the refractive index measured below the gap by 3% on average."}, "notes": ["In a magnet one shift for all transitions is crude, and those within an ion's own shell, which colour many such crystals, are missing.", "The onsets share the error of HSE06's gap. In our tests on 44 magnetic insulators of 3d metals, HSE06 missed the measured gap, mostly an edge of absorption, by 0.7 eV on average, and was usually too wide.", "The remaining notes are on the crystal's structure and ground state.", "In our tests on oxides of divalent Mn or Ni, the gap in r²SCAN with a U was mostly too narrow, by up to 1.8 eV.", "r²SCAN+U can choose the wrong magnetic order, or give one to a crystal that really has none."], "caution": "Some of these results are doubtful; see the notes after them.", "structure": {"cell": {"a": 5.544, "b": 8.208, "c": 4.723}, "sites": [["K", "2a", 0, 0.0459, 0], ["Ni", "2a", 0, 0.4837, 0.1341], ["H", "4b", 0.1403, 0.308, 0.5515], ["P", "2a", 0, 0.7104, 0.5596], ["O", "2a", 0, 0.2911, 0.4296], ["O", "2a", 0, 0.6814, 0.8792], ["O", "2a", 0, 0.8916, 0.4966], ["O", "4b", 0.2221, 0.6243, 0.4155]], "relaxed_in": "r²SCAN+U (U = 2.4 eV on Ni)", "starting_structure": "a calculated one from the Materials Project"}, "values": {"refractive_index_at_long_wavelengths": 1.63, "electronic_permittivity": 2.66, "refractive_index_at_589_nm": 1.64, "refractive_index_at_589_nm_by_polarisation": {"along a": 1.64, "along b": 1.64, "along c": 1.66}, "birefringence_at_long_wavelengths": 0.02, "birefringence_at_589_nm": 0.021, "abbe_number": 64, "onset_of_direct_absorption_at_1_per_μm_eV": 5.56, "onset_above_band_gap_eV": 0.03, "onset_of_direct_absorption_at_10_per_μm_eV": 5.92, "direct_absorption_at_589_nm_per_μm": 0, "efficiency_of_an_ideal_solar_cell_0.5_μm_thick_by_direct_absorption_percent": 0.0}, "ground_state": {"method": "r²SCAN+U", "program": "dft", "energy_above_hull_meV_per_atom": 0, "magnetic_order": "antiferromagnetic"}, "notes_on_the_results": {"notes": ["Every transition is moved up by 1.27 eV, which makes the least direct gap 5.55 eV, as in HSE06. That is also its band gap, to within 0.02 eV.", "The transition across r²SCAN+U's least direct gap is forbidden or nearly so: its Kane energy 2|p|²/m is under 0.01 eV. No transition at that point up to 3.0 eV higher has a mean Kane energy of 1 eV.", "Some polarisation reaches 1 per μm at 5.55 eV, and at 5.66 eV all of them do, a spread of 0.11 eV. By axis, it is first reached at 5.56 eV along a, 5.65 eV along b and 5.55 eV along c.", "Up to 13 eV, the mean ε₂, smoothed, has peaks of 0.56 at 6.0 eV, 0.77 at 6.5 eV and 2.7 at 11.7 eV.", "The order of its spins splits polarisations that the given structure makes alike, so the spread of the onsets is unsure, and the birefringence may owe something to that order."]}, "run_times": {"this_property": ["HSE06 single point with band energies (40 atoms, 16 k-points, bands at 2 k-points, spin-polarised): 2.2 min on 16 vCPUs (AMD EPYC).", "r²SCAN+U single point with independent-particle optics, 2 runs (40 atoms, 96 k-points, spin-polarised): 2.7 min (1 k-point for the optics, 83 empty bands) and 64 min (122 empty bands) on 16 vCPUs (AMD EPYC).", "Together these used 18 vCPU-hours."]}}